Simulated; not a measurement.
{"subject": "Segregation of Al in place of Sc to the coincidence interface of Al3Sc(111) with O-terminated α-quartz SiO2(0001)", "series": ["Guests in place of Sc at the coincidence interface of Al3Sc(111) with O-terminated α-quartz SiO2(0001), in which the guest changes", "Al in place of Sc at the interfaces of Al3Sc (L12), in which the other material or the faces that meet changes"], "method": "Plane-wave PAW r²SCAN, at a cutoff of 540 eV, with no spin–orbit coupling, zero-point energy or entropy. The periodic cell has 148 sites and one guest for every 0.87 nm² of the interface, 10.0 Å from its images. Its size is fixed, and its second interface, whose atoms are held, is 15.5 Å away across the Al3Sc. The learned potential PET-MAD proposed forms at the interface from 31 starts. r²SCAN relaxed 5 of those forms, mostly the likeliest to be lowest. The perfect crystal, in a cell of 108 sites, was searched likewise. A guest beside a vacancy wasn't tried, and a large one may lie lower there. Nor was it tried on the sites of the SiO2 or inside that, where it may lie lower. Relaxations ran to 0.015 eV/Å, looser than the program's default, on 4 k-points with a Gaussian smearing of 0.25 eV. Each energy is a single point on 27 k-points, at a smearing of 0.15 eV, with a search for lower electronic states, extrapolated to no smearing. In those the program solves a few k-points and interpolates to the rest, which isn't its default, and the search's trials take a coarser mesh. The other cells' meshes are about as dense. The other methods are such single points on r²SCAN's lowest structures, scaled to their own volume of Al3Sc: PBEsol (510 eV, lengths × 0.9961) and RPBE (510 eV, lengths × 1.0128). Neighbours are an element's atoms up to 1.25 times as far as its nearest. A Bader charge is left out where the program warned that the basins are ill-defined. A segregation energy is a form's energy less that of the guest's lowest form in the perfect crystal, so a negative one means that the interface binds it. Whether the guest would dissolve or precipitate isn't tested.", "known_errors": "In our tests on 6 cases at interfaces, twice the area moved the lowest segregation energy by 0.04 eV on average (8% of the mean size, and at most 0.11 eV), and the change in the work of separation by 0.07 eV on average (8% of the mean size, and at most 0.18 eV). Harder searches on other potentials found a form over 0.05 eV lower, in the bulk or at the interface, in none of 20 random cases, and on the faces in 4 of 20. None of those tests had a compound wire or SiO2. ", "lab_check": "Too few measurements could be compared to pass or fail our segregation energies at interfaces. Against the only one, a loosely measured enthalpy at Al's interface with Al₂O₃, r²SCAN bound the guest too weakly, by 57% of the measured size.", "clean_interface": {"method": "r²SCAN", "surface_cells_of_wire_and_partner": [3, 4], "angle_between_their_shortest_lattice_vectors_deg": 30.0, "wire_strain_percent": 0, "partner_principal_strains_percent": [1.7, 1.7], "wire_thickness_A": 15.5, "partner_thickness_A": 10.6, "wire_atoms_in_a_full_layer": 12, "wire_atoms_added_at_the_interface": 8, "wires_outer_layers": [{"atoms": 8, "spacing_from_the_partners_first_layer_A": 1.27}], "pairs_across_the_interface": {"Al-O": {"shortest_A": 1.75, "within_2.24_A": {"pairs_per_nm2": 10.4, "mean_A": 1.86}}, "Al-Si": {"shortest_A": 2.98}, "Sc-O": {"shortest_A": 2.05, "within_2.83_A": {"pairs_per_nm2": 6.9, "mean_A": 2.21}}, "Sc-Si": {"shortest_A": 3.06, "within_3.37_A": {"pairs_per_nm2": 2.3, "mean_A": 3.07}}}, "parted_face": "The faces keep the interface's own arrangement or number of atoms, so they aren't both perfect.", "work_of_parting_one_layer_within_the_wire_J_m2": 2.08, "bonds_that_the_partners_bare_face_formed_A": {"O-O": [1.46, 1.61, 1.62]}, "partner": "Every layer of it has distorted, by 0.23 to 0.9 Å.", "found_by": "learned potentials' searches over translations and the number of the wire's formula units, with the lowest forms relaxed in r²SCAN. The orientation and termination were chosen, and the interface was kept sharp."}, "in_the_perfect_crystal": [{"form": "in place of Sc", "r²SCAN": {"site_without_the_guest": {"neighbours": "12 Al at a mean 2.89 Å", "Voronoi_volume_A3": 17.1}, "guest_to_neighbours_A": {"Al": [2.84, 2.84, 2.84, 2.84, 2.84, 2.84, 2.84, 2.84, 2.84, 2.84, 2.84, 2.85]}, "guest_Voronoi_volume_A3": 16.2, "largest_move_of_the_host_A": 0.05, "guest_Bader_charge_e": 0.2}}], "at_the_interface": [{"form": "off its site, 1.1 Å from the plane, with one Sc site (the tightest) left empty 1.8 Å away", "such_places_per_nm2": 1.15, "r²SCAN": {"site_without_the_guest": {"neighbours": "3 O at a mean 2.12 Å", "Voronoi_volume_A3": 17.0}, "guest_off_that_site_A": 1.83, "guest_to_neighbours_A": {"O": [1.92], "Al": [2.61, 2.66, 2.73, 3.11]}, "guest_Voronoi_volume_A3": 19.1, "largest_move_of_the_host_A": 1.83, "segregation_energy_eV": -1.11}}, {"form": "in place of Sc, 1.1 Å from the plane", "such_places_per_nm2": 1.15, "r²SCAN": {"site_without_the_guest": {"neighbours": "2 O at a mean 2.13 Å and 6 Al at a mean 2.97 Å", "Voronoi_volume_A3": 18.4}, "guest_off_that_site_A": 0.69, "guest_to_neighbours_A": {"O": [1.84]}, "guest_Voronoi_volume_A3": 17.1, "largest_move_of_the_host_A": 0.28, "segregation_energy_eV": -0.68}}, {"form": "in place of Sc, 3.1 Å from the plane", "such_places_per_nm2": 1.15, "r²SCAN": {"site_without_the_guest": {"neighbours": "11 Al at a mean 2.86 Å", "Voronoi_volume_A3": 17.3}, "guest_to_neighbours_A": {"Al": [2.65, 2.74, 2.77, 2.79, 2.8, 2.82, 2.82, 2.85, 2.85, 2.9, 3.0]}, "guest_Voronoi_volume_A3": 16.5, "largest_move_of_the_host_A": 0.18, "segregation_energy_eV": -0.49}}, {"form": "in place of Sc, 3.0 Å from the plane (the roomiest site)", "such_places_per_nm2": 1.15, "r²SCAN": {"site_without_the_guest": {"neighbours": "11 Al at a mean 2.96 Å, 2 O at a mean 3.75 Å and 5 Sc at a mean 4.07 Å", "Voronoi_volume_A3": 19.4}, "guest_to_neighbours_A": {"Al": [2.69, 2.76, 2.77, 2.79, 2.81, 2.81, 2.82, 2.93, 2.97, 3.13]}, "guest_Voronoi_volume_A3": 18.0, "largest_move_of_the_host_A": 0.61, "segregation_energy_eV": -0.47}}, {"form": "in place of Sc, 3.1 Å from the plane", "such_places_per_nm2": 1.15, "r²SCAN": {"site_without_the_guest": {"neighbours": "11 Al at a mean 2.86 Å", "Voronoi_volume_A3": 17.1}, "guest_to_neighbours_A": {"Al": [2.59, 2.75, 2.75, 2.78, 2.79, 2.81, 2.83, 2.87, 2.89, 2.91, 2.97]}, "guest_Voronoi_volume_A3": 16.3, "largest_move_of_the_host_A": 0.12, "segregation_energy_eV": -0.33}}], "lowest_form": {"segregation_energy_eV": {"r²SCAN": -1.11, "PBEsol": -0.93, "RPBE": -0.96}, "agreement": "The methods agree on the sign. In r²SCAN, PBEsol and RPBE the interface binds the guest. They span 0.18 eV, or 16% of the largest."}, "cohesion": {"method": "The cell is parted between its two materials by 13 Å of vacuum, with a dipole correction, and relaxed. The change in the work of separation is the guest's energy on the faces less that in its lowest form at the interface (Rice and Wang's measure), so a positive one strengthens it and a negative one embrittles it. This is ideal brittle parting, with no plasticity, and it matters only as far as the guest gathers there. r²SCAN relaxed 4 of the potential's forms on the faces. The two materials stay joined at the cell's second interface.", "lab_check": "This sort missed its lab check, of the sign of a guest's effect on adhesion. With the guest in the lowest form that counted on either face, r²SCAN (in some cases r²SCAN+rVV10) had the right sign in 12 of 13 cases where it lowers a measured adhesion, and in 6 of 11 where it raises one (3 of 11 before we found values on oxides' faces unsound, and stopped counting them). With the guest kept on the wire's face those were 9 of 13 and 9 of 11. Most of the measurements are loose, and a bare face can be far more reactive than a real one.", "doubts": ["The bare oxygen-rich face is far more reactive than a real one, and the lowest way of pairing its oxygens wasn't searched for.", "Some of these results are doubtful; see the notes after them."], "with_the_guest_on_the_face_of_the_wire": {"form": "in place of Sc, 0.2 Å beneath the outermost plane of the face of Al3Sc", "r²SCAN": {"site_without_the_guest": {"neighbours": "7 Al at a mean 2.90 Å"}, "guest_to_neighbours_A": {"Al": [2.74, 2.75, 2.77, 2.78, 2.78, 2.86, 2.96]}, "largest_move_of_the_host_A": 0.13, "guest_Bader_charge_e": -0.03, "change_in_work_function_eV": 0.18, "segregation_energy_eV": -1.64}, "change_in_work_of_separation_eV_per_guest": {"r²SCAN": -0.54, "PBEsol": -0.64, "RPBE": -0.42}, "at_this_coverage": {"r²SCAN": {"J_m2": -0.1, "percent_of_the_clean_work": -1.7}}, "agreement": "The methods agree on the sign. In r²SCAN, PBEsol and RPBE it lowers the work of this parting, which may not be the easiest. They span 0.22 eV, or 34% of the largest."}, "with_the_guest_on_the_face_of_the_other_material": "No value is given. That parting may be the easier one.", "notes_on_the_results": {"doubts": ["In r²SCAN, PBEsol and RPBE, on the faces, the cell without the guest is magnetic, and the guest can change its moments.", "The clean Al3Sc parts more easily within itself, so this isn't where the joint would break, and its own atoms may also gain by staying on the other face.", "So its faces are metastable, and the value of a guest that disturbs them is unsure by up to about 3.8 eV."]}}, "structure": {"about": "The lowest form at the interface, relaxed in r²SCAN, in Å, from the guest outwards. The interface is normal to z.", "cell": [[8.669, 5.005, 0.0], [-8.669, 5.005, 0.0], [-0.989, 0.614, 26.076]], "atoms": "Al 0.00 0.00 0.00; O 1.44 0.01 1.27; Al 1.37 0.83 -2.06; Al -0.22 -1.87 -1.87; Al -1.71 0.73 -2.00; Si 1.03 0.85 2.64; O 0.33 2.16 2.04; Al 3.01 -0.57 0.52; Sc -3.02 1.23 0.52; Al 0.84 3.24 0.75; O 0.06 -0.15 3.44; Al -0.88 -3.32 0.61; O -1.77 -2.44 1.81; Sc -0.21 3.17 -1.97; O 0.85 -3.39 1.36; Sc 2.68 -1.69 -2.05; Al 2.38 -3.15 0.18; Sc -3.12 -1.72 -1.87; O -3.70 -0.63 1.47; O -2.54 3.08 1.35; Si -2.97 -1.69 2.52; Sc -0.25 -0.10 -4.29; O 2.24 1.23 3.60; Al 2.67 3.20 -1.64; O 4.03 -0.44 1.93; Al 4.15 0.76 -1.77; O -2.46 -0.80 3.78; Si -1.12 -0.31 4.52; Al 1.20 -4.28 -1.94; Al -4.58 0.76 -1.90; Al 2.66 -0.07 -4.33; Al 1.18 2.43 -4.34; Al 1.17 -2.62 -4.29; Al -1.72 2.40 -4.31; Al -1.71 -2.60 -4.28; Al -3.15 -0.10 -4.29; Al -5.28 -0.54 0.59; O -1.43 1.13 5.17; O 2.17 -3.56 3.63; O -4.06 2.28 3.22; Si 3.53 1.93 4.25; O -0.66 -1.37 5.66; Si 5.18 -1.35 2.55; O 4.58 2.29 3.08; Al 5.56 -1.79 -1.92; Al 4.09 2.41 -4.24; O 3.28 -1.66 5.23; Al 4.10 -2.61 -4.33; O -1.54 -3.80 5.13; O -0.78 3.68 5.44; Si -0.90 2.26 6.19; O 4.10 0.89 5.35; Al 1.19 -0.90 -6.68; Al -0.25 1.60 -6.67; Al -1.69 -0.90 -6.66; Si -0.87 -2.86 6.26; O -6.67 -0.68 1.86; Sc 5.52 -0.09 -4.30; O 0.55 1.84 6.76; Si -5.16 1.99 4.37; O -4.64 0.81 5.33; O 6.09 -0.59 3.63; Al 7.12 -0.85 0.23; Si 3.64 -0.41 6.21; Al 7.00 0.76 -1.90; Sc 2.64 1.61 -6.67; Sc -6.02 -0.11 -4.28; O 2.33 -0.06 7.07; Sc -0.25 -3.40 -6.66; Sc -3.14 1.59 -6.66; O 0.54 -3.53 6.66; O -5.57 -1.68 4.97; O -3.71 -1.15 6.74; Si -7.41 0.61 2.60; Si -5.03 -0.58 6.03; Al 4.08 -0.90 -6.67; Al 2.64 -3.41 -6.67; Al 1.20 4.11 -6.68; Si 1.26 0.86 7.84; O -1.98 2.34 7.38; Al -4.59 -0.91 -6.65; O -1.85 -2.81 7.55; O 0.16 -0.08 8.54; Si 7.44 -0.18 4.39; O 4.86 -0.79 7.20; Si -3.01 -1.80 8.04; Al 5.53 1.61 -6.64; Al 1.18 0.78 -9.05; Al -1.69 0.76 -9.02; Al -0.25 -1.71 -9.05; O -2.39 -0.64 8.94; O -8.70 0.04 3.33; O 1.98 1.82 8.93; Si -2.97 3.27 8.23; O -6.19 -0.29 7.12; Al 8.42 -0.09 -4.31; O 2.09 -3.18 8.67; Sc 2.63 -1.71 -9.04; Sc -0.25 3.30 -9.04; Al 6.98 -0.91 -6.66; Si -1.05 -0.05 9.63; Sc -3.15 -1.74 -9.00; O 0.42 4.69 8.62; Al 4.06 0.79 -9.02; Al 2.63 3.28 -9.05; Al 1.19 -4.22 -9.04; Al -4.61 0.77 -9.02; O -4.13 -2.58 8.92; O -4.01 2.33 9.05; O -1.33 1.43 10.14; O -2.08 4.20 9.24; Si 3.16 -2.51 9.65; O 2.91 -0.98 10.05; Si 3.19 2.44 9.77; Si -7.28 0.68 7.78; Al 5.53 -1.74 -8.98; Si -0.62 4.55 9.84; O -0.65 -1.03 10.88; Al 6.97 0.79 -8.98; Sc -0.26 0.02 -11.51; O -0.53 -4.14 10.77; O -0.11 3.49 11.06; Al -1.72 2.49 -11.30; Al -3.15 -0.03 -11.28; Al 2.66 0.01 -11.42; O 3.37 1.50 11.13; Al 1.16 -2.51 -11.40; Al 1.18 2.46 -11.42; Al -1.67 -2.56 -11.34; Al -1.33 2.11 11.79; Al 3.03 -0.28 11.71; O -5.95 -1.20 10.51; Al 0.37 -0.26 12.29; Al 4.07 -2.57 -11.33; Al 4.14 2.45 -11.49; Sc -1.23 -2.68 12.16; Sc 5.49 -0.08 -11.27; O -5.65 1.62 11.08; Sc 1.58 2.37 12.25; Al -3.00 -0.33 12.51; Al 1.76 -2.64 12.51; Sc -6.04 -0.10 -11.47; Al -5.55 -0.14 11.94; Al 0.08 4.89 12.37; Sc -4.09 2.24 12.52; Al 4.65 2.15 12.46; Al 5.83 -0.33 12.49; Al 8.37 -0.01 -11.43"}, "run_times": ["relaxations with the learned potential PET-MAD, which propose the guest's sites, 3 runs (108 to 148 atoms): 78 to 505 s each on 16 vCPUs (AMD EPYC).", "r²SCAN relaxation, 10 runs (108 to 148 atoms): 58 to 474 s each on 8 vCPUs (AMD EPYC, Intel Xeon).", "r²SCAN single point, with a search for lower electronic states, in the DFT code, 2 runs (108 atoms): 312 to 417 s each on 8 vCPUs (AMD EPYC).", "PBEsol stresses of the perfect crystal, for its lattice, in the DFT code (4 atoms): 5 s on 16 vCPUs (AMD EPYC).", "PBEsol single point, with a search for lower electronic states, in the DFT code, 2 runs (108 atoms): 137 to 146 s each on 8 vCPUs (AMD EPYC).", "RPBE stresses of the perfect crystal, for its lattice, in the DFT code (4 atoms): 5 s on 16 vCPUs (AMD EPYC).", "RPBE single point, with a search for lower electronic states, in the DFT code, 2 runs (108 atoms): 135 to 171 s each on 8 vCPUs (AMD EPYC).", "r²SCAN single point, with a search for lower electronic states, in the DFT code, 11 runs (148 atoms): 29 to 129 s each on one H200.", "PBEsol single point, with a search for lower electronic states, in the DFT code, 6 runs (148 atoms): 16 to 73 s each on one H200.", "RPBE single point, with a search for lower electronic states, in the DFT code, 6 runs (148 atoms): 18 to 57 s each on one H200.", "r²SCAN relaxation, 7 runs (148 atoms): 18 to 45 s each on one H200."]}